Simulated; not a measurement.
{"material": "amorphous Si₆₁Bi₂₆Ga₁₃ oxide", "family": "optical oxide films and glasses", "design": {"base": "Si", "second": "Ga", "second_percent": 13, "third": "Bi", "third_percent": 26, "fourth": null, "fourth_percent": 0}, "nominal_atomic_percent": {"Bi": 9.27, "Ga": 4.63, "O": 64.35, "Si": 21.75}, "method": "One cell of this glass, which learned potentials quenched from the melt and DFT then relaxed. One cell's values scatter about the glass's. Springs kept the hot anions from pairing. So fast a quench leaves more disorder than a real glass has, and the composition may really crystallise or unmix. VASP then calculated the cells in r²SCAN+rVV10 at one k-point, without spin. A cell counts as relaxed if no force is over 0.15 eV/Å. A learned potential proposes how the ions follow a strain or a field, and directions in which it slides are pinned. That can leave one cell's modulus a fifth too high. The moduli are Voigt's averages, an upper bound. Neighbours are counted within 1.32 times the cation's usual distance to its three nearest anions, and their means are over the cations. The mean bond length averages each kind of bond's median. The formation energy is from the elements' crystals and molecules, whose runs had their own cutoff and k-meshes, with no correction. The electrons' responses are plain r²SCAN's. The spectrum is of independent electrons on a finer mesh, with the empty bands raised by HSE06's shift. Tauc's line is fitted where α is 30,000 to 200,000 per cm, and no gap is given where it ends well below the cells' lowest transitions. The index is at 633 nm, from ε∞ in a finite field, with that spectrum's dispersion.", "check_against_measurements": {"summary": "Against measurements on dense films and bulk glasses of oxides and oxynitrides, this method's mean error, and its root-mean-square error in a change, were: density 1% low and 5% (45 cases); Young's modulus 18% low and 21% (29 cases); index 1% high and 3% (34 cases); dielectric constant κ 3% low and 37% (76 cases); Tauc gap 13% low and 23% (31 cases, and 1 with no value). Over amorphous materials of all sorts, they were 1% high and 2% for 50 bond lengths, and 1% high and 13% for 53 coordination numbers. No formation energy or thermal conductivity was compared.", "properties": {"density": {"bar": "met", "least_change_taken_as_resolved": "12%"}, "Young's modulus": {"bar": "missed, with an error in a change of 21% (23% among films), against a bar of 11% and 64% for predicting no change", "least_change_taken_as_resolved": "26%"}, "refractive index": {"bar": "missed, with an error in a change of 4.1% among films, against a bar of 3.5% and 19% for predicting no change", "least_change_taken_as_resolved": "7%"}, "dielectric constant κ": {"bar": "missed, with an error in a change of 37% (45% among films), against a bar of 15% and 90% for predicting no change", "least_change_taken_as_resolved": "57%"}, "Tauc gap": {"bar": "missed, with an error in a change of 23%, against a bar of 9% and 39% for predicting no change", "least_change_taken_as_resolved": "26%"}, "mean bond length": {"bar": "missed, with an error in a change of 2.7% among films, against a bar of 2% and 22% for predicting no change", "least_change_taken_as_resolved": "4%"}, "mean coordination number": {"bar": "missed, with an error in a change of 13% (15% among films), against a bar of 10% and 69% for predicting no change", "least_change_taken_as_resolved": "17%"}}}, "atoms_in_the_cell": {"Bi": 10, "Ga": 4, "O": 65, "Si": 22}, "density_g_per_cm3": 4.399, "youngs_modulus_gpa": 44.133, "mean_coordination": 4.222, "mean_bond_length_angstrom": 1.839, "formation_energy_ev_per_atom": -2.441, "bulk_modulus_gpa": 35.506, "shear_modulus_gpa": 17.068, "failures": [], "structure_from_the_learned_potential": {"cubic_cell_side_angstrom": 11.564, "positions_angstrom": {"Bi": [[10.365, 8.178, 3.627], [2.244, 6.056, 3.514], [4.745, 4.316, 2.082], [0.225, 3.948, 1.383], [3.655, 10.977, 5.418], [8.487, 7.094, 0.384], [6.968, 11.335, 11.502], [1.523, 5.219, 8.725], [7.331, 3.164, 7.471], [8.752, 10.929, 7.868]], "Ga": [[6.579, 4.406, 10.73], [11.221, 9.757, 10.582], [4.262, 7.247, 5.895], [4.342, 4.493, 5.616]], "O": [[8.835, 6.389, 7.671], [1.3, 6.736, 10.187], [4.952, 3.511, 4.107], [2.308, 8.97, 4.31], [9.228, 0.454, 6.175], [1.307, 9.683, 6.604], [11.361, 0.354, 4.615], [0.385, 9.108, 2.587], [8.059, 8.483, 2.094], [4.967, 0.79, 4.681], [2.665, 4.322, 2.481], [6.168, 6.071, 0.099], [1.519, 2.628, 7.21], [6.12, 4.455, 8.865], [9.597, 5.696, 5.172], [9.728, 9.87, 4.605], [11.132, 6.074, 0.636], [0.885, 9.692, 9.256], [0.139, 7.674, 5.207], [6.614, 10.751, 1.841], [3.55, 5.057, 9.128], [5.215, 0.801, 11.202], [7.583, 2.925, 11.183], [5.17, 2.924, 6.417], [5.373, 8.509, 2.412], [11.5, 3.831, 5.571], [10.645, 5.78, 9.52], [6.938, 9.576, 4.211], [1.906, 11.35, 3.295], [5.374, 6.986, 9.292], [1.305, 3.761, 10.236], [8.967, 0.675, 3.617], [10.386, 9.714, 7.599], [7.552, 7.335, 5.527], [7.463, 9.646, 6.859], [9.387, 3.275, 4.151], [8.157, 5.605, 10.191], [11.267, 4.996, 3.242], [11.38, 10.815, 0.533], [0.47, 0.254, 7.655], [1.774, 1.995, 4.659], [9.715, 3.779, 1.002], [0.144, 1.698, 11.088], [3.368, 6.861, 1.871], [4.252, 6.07, 4.474], [9.268, 1.146, 0.501], [2.964, 9.475, 1.803], [4.938, 3.561, 11.264], [0.237, 1.904, 2.456], [7.148, 2.19, 4.795], [5.237, 8.736, 5.938], [7.08, 8.401, 10.888], [7.759, 2.481, 2.204], [2.797, 2.02, 0.076], [2.148, 1.322, 9.333], [10.071, 11.248, 10.066], [4.861, 5.813, 6.964], [7.352, 4.76, 6.159], [10.456, 8.093, 10.803], [3.106, 0.489, 7.068], [2.492, 4.4, 5.581], [4.684, 2.228, 1.845], [2.524, 7.399, 6.384], [9.099, 3.888, 8.396], [4.521, 8.247, 11.51]], "Si": [[5.536, 2.25, 4.945], [1.805, 9.749, 2.904], [8.335, 6.05, 6.161], [1.421, 3.197, 5.693], [10.435, 4.448, 4.51], [0.866, 1.071, 3.634], [6.775, 9.314, 2.62], [4.032, 8.267, 1.51], [5.747, 7.438, 10.813], [11.359, 6.678, 10.744], [8.337, 2.15, 3.684], [6.864, 8.826, 5.649], [0.347, 10.201, 7.827], [10.642, 0.504, 11.383], [1.816, 1.138, 7.783], [9.174, 5.399, 8.942], [1.484, 8.389, 5.657], [9.823, 11.464, 4.771], [1.616, 2.213, 10.555], [4.934, 5.583, 8.584], [4.424, 2.097, 0.262], [8.626, 2.655, 0.814]]}}, "structure_relaxed_by_dft": {"cubic_cell_side_angstrom": 11.498, "positions_angstrom": {"Bi": [[10.235, 8.086, 3.633], [2.202, 6.03, 3.485], [4.693, 4.311, 2.024], [0.239, 3.917, 1.354], [3.606, 10.878, 5.335], [8.491, 7.033, 0.399], [6.954, 11.246, 11.386], [1.537, 5.193, 8.646], [7.297, 3.099, 7.381], [8.693, 10.913, 7.877]], "Ga": [[6.57, 4.367, 10.662], [11.19, 9.696, 10.541], [4.221, 7.227, 5.869], [4.345, 4.487, 5.569]], "O": [[8.762, 6.347, 7.63], [1.336, 6.735, 10.112], [4.951, 3.509, 4.064], [2.267, 8.864, 4.28], [9.164, 0.502, 6.165], [1.272, 9.641, 6.542], [11.285, 0.323, 4.603], [0.337, 9.016, 2.565], [8.05, 8.465, 2.11], [4.933, 0.768, 4.597], [2.596, 4.271, 2.442], [6.172, 6.051, 0.112], [1.532, 2.64, 7.178], [6.114, 4.409, 8.797], [9.504, 5.692, 5.111], [9.631, 9.784, 4.666], [11.096, 6.041, 0.629], [0.914, 9.653, 9.205], [0.105, 7.572, 5.215], [6.577, 10.721, 1.816], [3.565, 5.019, 9.085], [5.187, 0.794, 11.069], [7.542, 2.848, 11.089], [5.121, 2.88, 6.382], [5.354, 8.472, 2.407], [11.419, 3.843, 5.574], [10.623, 5.742, 9.437], [6.886, 9.591, 4.202], [1.888, 11.255, 3.301], [5.398, 6.953, 9.229], [1.306, 3.755, 10.185], [8.901, 0.645, 3.594], [10.311, 9.658, 7.589], [7.485, 7.342, 5.505], [7.361, 9.644, 6.881], [9.345, 3.245, 4.132], [8.153, 5.534, 10.15], [11.218, 4.981, 3.228], [11.364, 10.752, 0.57], [0.459, 0.278, 7.616], [1.733, 2.0, 4.622], [9.633, 3.786, 0.982], [0.136, 1.695, 11.017], [3.367, 6.794, 1.828], [4.228, 6.069, 4.43], [9.218, 1.12, 0.554], [2.93, 9.398, 1.783], [4.913, 3.553, 11.214], [0.208, 1.854, 2.413], [7.112, 2.166, 4.807], [5.163, 8.749, 5.897], [7.093, 8.379, 10.83], [7.692, 2.487, 2.204], [2.777, 2.007, 0.105], [2.169, 1.314, 9.284], [9.991, 11.165, 10.061], [4.859, 5.796, 6.917], [7.271, 4.742, 6.094], [10.394, 8.036, 10.733], [3.101, 0.484, 7.005], [2.478, 4.406, 5.528], [4.688, 2.188, 1.84], [2.485, 7.342, 6.396], [9.089, 3.834, 8.309], [4.524, 8.228, 11.429]], "Si": [[5.487, 2.225, 4.897], [1.76, 9.658, 2.874], [8.25, 6.034, 6.119], [1.408, 3.204, 5.661], [10.366, 4.438, 4.487], [0.841, 1.047, 3.611], [6.75, 9.298, 2.612], [4.024, 8.213, 1.492], [5.757, 7.417, 10.749], [11.33, 6.64, 10.665], [8.282, 2.126, 3.673], [6.803, 8.837, 5.636], [0.34, 10.157, 7.787], [10.592, 0.498, 11.367], [1.827, 1.139, 7.735], [9.147, 5.338, 8.875], [1.441, 8.313, 5.645], [9.742, 11.383, 4.772], [1.616, 2.202, 10.498], [4.943, 5.55, 8.531], [4.411, 2.061, 0.26], [8.567, 2.632, 0.817]]}}, "run_times": ["melt and quench on the learned potential PET-MAD-S 1.6 (with VASP's single points, to correct its pressure), 6 runs (101 atoms): 7,454 to 8,142 s each on 4 vCPUs (AMD EPYC).", "r²SCAN+rVV10 relaxation in VASP, 6 runs (101 atoms): 672 to 1,746 s each on 16 vCPUs (AMD EPYC, Intel Xeon).", "r²SCAN response to a field in VASP, 3 runs (101 atoms): 1,184 to 2,481 s each on 16 vCPUs (AMD EPYC).", "r²SCAN response to a field in VASP (again, by damped steps, as the Born charges had missed their sum rule), 3 runs (101 atoms): 991 to 2,416 s each on 16 vCPUs (AMD EPYC, Intel Xeon).", "r²SCAN+rVV10 force constants in VASP, 3 runs (101 atoms): 804 to 1,227 s each on 16 vCPUs (AMD EPYC, Intel Xeon).", "r²SCAN+rVV10 elastic constants in VASP, 5 runs (101 atoms): 1,625 to 3,058 s each on 16 vCPUs (AMD EPYC, Intel Xeon).", "HSE06 levels in VASP, 3 runs (101 atoms): 254 to 381 s each on 16 vCPUs (AMD EPYC).", "r²SCAN optical spectrum in VASP, 3 runs (101 atoms): 441 to 814 s each on 16 vCPUs (AMD EPYC)."]}